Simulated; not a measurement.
{"series": "insertion in a surface bond, as the crystal changes (reaction: GaCH₃(g) + H* → GaH(CH₃)*; face: (111); cover of the other sites: H)", "what_changes": "the crystal", "about": "These values are gathered from the members' own records, and the series may have further members that aren't given here. A pair of members is compared in the methods that have both. The methods disagree on it if two put it in opposite orders, each by more than any stated margin, and it's otherwise too close to tell if one is within that margin. Signs are counted likewise. A percentage is null where the mean size is within the margin. Agreement between methods doesn't show that they're right.", "quantities": [{"quantity": "the barrier from the lowest earlier minimum on the surface to the saddle, in eV", "methods_and_checks": [{"for": ["Ge, at a surface Ge atom"], "about": "Plane-wave PAW DFT on slabs in the DFT code, with no zero-point terms. A learned potential proposed the structures, r²SCAN+rVV10 converged them, and any other method is a single point on those. This sort of step hasn't been checked against measurements. Where 17 of our saddles' energies from the gas were set against experiments, mostly for small molecules on silicon and metals, r²SCAN+rVV10 was off by 0.38 eV on average (70% of their mean size), and too low in 16. On the same structures the error was 0.30 eV (55%) in rev-vdW-DF2, 0.28 eV (51%) in RPBE. RPBE has no dispersion term, so can put a state that dispersion binds, as it does a large adsorbed molecule, far too high. The methods' agreement is therefore also counted without it. A value “on a cluster” is a hybrid's on the slab, corrected to the named method on a cluster that is cut from it, and so isn't independent of that hybrid's."}, {"for": ["Si, at a surface Si atom"], "about": "Plane-wave PAW DFT on slabs in the DFT code, with no zero-point terms. A learned potential proposed the structures, r²SCAN+rVV10 converged them, and any other method is a single point on those. This sort of step hasn't been checked against measurements. Where 17 of our saddles' energies from the gas were set against experiments, mostly for small molecules on silicon and metals, r²SCAN+rVV10 was off by 0.38 eV on average (70% of their mean size), and too low in 16. On the same structures the error was 0.30 eV (55%) in rev-vdW-DF2, 0.28 eV (51%) in RPBE. RPBE has no dispersion term, so can put a state that dispersion binds, as it does a large adsorbed molecule, far too high. The methods' agreement is therefore also counted without it."}], "members": [{"member": "Ge, at a surface Ge atom", "r²SCAN+rVV10": 0.44, "CCSD(T) on a cluster": 0.91, "HSE06-D3(BJ)": 0.67, "rev-vdW-DF2": 0.35, "RPBE": 0.36, "ωB97M-V on a cluster": 1.11}, {"member": "Si, at a surface Si atom", "r²SCAN+rVV10": 0.46, "HSE06-D3(BJ)": 0.61, "rev-vdW-DF2": 0.54, "RPBE": 0.5}], "agreement": {"margin": 0.03, "all methods but CCSD(T) on a cluster and RPBE and ωB97M-V on a cluster": {"on_each_member's_sign": {"agree": 2, "disagree": 0}, "on_each_pair's_order": {"agree": 0, "disagree": 1}}, "all methods": {"on_each_member's_sign": {"agree": 2, "disagree": 0}, "on_each_pair's_order": {"agree": 0, "disagree": 1}}, "HSE06-D3(BJ) against r²SCAN+rVV10": {"on_each_member's_sign": {"agree": 2, "disagree": 0}, "on_each_pair's_order": {"agree": 0, "disagree": 0, "too_close_to_tell": 1}, "mean_difference": 0.19, "mean_absolute_difference_as_percent_of_the_mean_size": 42.2, "mean_absolute_difference_in_changes_between_members_as_percent_of_their_mean_size": null}, "rev-vdW-DF2 against r²SCAN+rVV10": {"on_each_member's_sign": {"agree": 2, "disagree": 0}, "on_each_pair's_order": {"agree": 0, "disagree": 0, "too_close_to_tell": 1}, "mean_difference": -0.005, "mean_absolute_difference_as_percent_of_the_mean_size": 18.9, "mean_absolute_difference_in_changes_between_members_as_percent_of_their_mean_size": null}, "RPBE against r²SCAN+rVV10": {"on_each_member's_sign": {"agree": 2, "disagree": 0}, "on_each_pair's_order": {"agree": 0, "disagree": 0, "too_close_to_tell": 1}, "mean_difference": -0.02, "mean_absolute_difference_as_percent_of_the_mean_size": 13.3, "mean_absolute_difference_in_changes_between_members_as_percent_of_their_mean_size": null}}}, {"quantity": "the largest rise on the whole way from the reactants to the products, any desorption included, in eV", "methods_and_checks": [{"for": ["Ge, at a surface Ge atom"], "about": "Plane-wave PAW DFT on slabs in the DFT code, with no zero-point terms. A learned potential proposed the structures, r²SCAN+rVV10 converged them, and any other method is a single point on those. This sort of step hasn't been checked against measurements. Where 17 of our saddles' energies from the gas were set against experiments, mostly for small molecules on silicon and metals, r²SCAN+rVV10 was off by 0.38 eV on average (70% of their mean size), and too low in 16. On the same structures the error was 0.30 eV (55%) in rev-vdW-DF2, 0.28 eV (51%) in RPBE. RPBE has no dispersion term, so can put a state that dispersion binds, as it does a large adsorbed molecule, far too high. The methods' agreement is therefore also counted without it. A value “on a cluster” is a hybrid's on the slab, corrected to the named method on a cluster that is cut from it, and so isn't independent of that hybrid's."}, {"for": ["Si, at a surface Si atom"], "about": "Plane-wave PAW DFT on slabs in the DFT code, with no zero-point terms. A learned potential proposed the structures, r²SCAN+rVV10 converged them, and any other method is a single point on those. This sort of step hasn't been checked against measurements. Where 17 of our saddles' energies from the gas were set against experiments, mostly for small molecules on silicon and metals, r²SCAN+rVV10 was off by 0.38 eV on average (70% of their mean size), and too low in 16. On the same structures the error was 0.30 eV (55%) in rev-vdW-DF2, 0.28 eV (51%) in RPBE. RPBE has no dispersion term, so can put a state that dispersion binds, as it does a large adsorbed molecule, far too high. The methods' agreement is therefore also counted without it."}], "members": [{"member": "Ge, at a surface Ge atom", "r²SCAN+rVV10": 0.44, "CCSD(T) on a cluster": 0.91, "HSE06-D3(BJ)": 0.67, "rev-vdW-DF2": 0.35, "RPBE": 0.61, "ωB97M-V on a cluster": 1.11}, {"member": "Si, at a surface Si atom", "r²SCAN+rVV10": 0.46, "HSE06-D3(BJ)": 0.61, "rev-vdW-DF2": 0.54, "RPBE": 0.76}], "agreement": {"margin": 0.03, "all methods but CCSD(T) on a cluster and RPBE and ωB97M-V on a cluster": {"on_each_member's_sign": {"agree": 2, "disagree": 0}, "on_each_pair's_order": {"agree": 0, "disagree": 1}}, "all methods": {"on_each_member's_sign": {"agree": 2, "disagree": 0}, "on_each_pair's_order": {"agree": 0, "disagree": 1}}, "HSE06-D3(BJ) against r²SCAN+rVV10": {"on_each_member's_sign": {"agree": 2, "disagree": 0}, "on_each_pair's_order": {"agree": 0, "disagree": 0, "too_close_to_tell": 1}, "mean_difference": 0.19, "mean_absolute_difference_as_percent_of_the_mean_size": 42.2, "mean_absolute_difference_in_changes_between_members_as_percent_of_their_mean_size": null}, "rev-vdW-DF2 against r²SCAN+rVV10": {"on_each_member's_sign": {"agree": 2, "disagree": 0}, "on_each_pair's_order": {"agree": 0, "disagree": 0, "too_close_to_tell": 1}, "mean_difference": -0.005, "mean_absolute_difference_as_percent_of_the_mean_size": 18.9, "mean_absolute_difference_in_changes_between_members_as_percent_of_their_mean_size": null}, "RPBE against r²SCAN+rVV10": {"on_each_member's_sign": {"agree": 2, "disagree": 0}, "on_each_pair's_order": {"agree": 0, "disagree": 0, "too_close_to_tell": 1}, "mean_difference": 0.235, "mean_absolute_difference_as_percent_of_the_mean_size": 52.2, "mean_absolute_difference_in_changes_between_members_as_percent_of_their_mean_size": null}}}, {"quantity": "the saddle's energy from the gas, in eV", "methods_and_checks": [{"for": ["Ge, at a surface Ge atom"], "about": "Plane-wave PAW DFT on slabs in the DFT code, with no zero-point terms. A learned potential proposed the structures, r²SCAN+rVV10 converged them, and any other method is a single point on those. This sort of step hasn't been checked against measurements. Where 17 of our saddles' energies from the gas were set against experiments, mostly for small molecules on silicon and metals, r²SCAN+rVV10 was off by 0.38 eV on average (70% of their mean size), and too low in 16. On the same structures the error was 0.30 eV (55%) in rev-vdW-DF2, 0.28 eV (51%) in RPBE. RPBE has no dispersion term, so can put a state that dispersion binds, as it does a large adsorbed molecule, far too high. The methods' agreement is therefore also counted without it. A value “on a cluster” is a hybrid's on the slab, corrected to the named method on a cluster that is cut from it, and so isn't independent of that hybrid's."}, {"for": ["Si, at a surface Si atom"], "about": "Plane-wave PAW DFT on slabs in the DFT code, with no zero-point terms. A learned potential proposed the structures, r²SCAN+rVV10 converged them, and any other method is a single point on those. This sort of step hasn't been checked against measurements. Where 17 of our saddles' energies from the gas were set against experiments, mostly for small molecules on silicon and metals, r²SCAN+rVV10 was off by 0.38 eV on average (70% of their mean size), and too low in 16. On the same structures the error was 0.30 eV (55%) in rev-vdW-DF2, 0.28 eV (51%) in RPBE. RPBE has no dispersion term, so can put a state that dispersion binds, as it does a large adsorbed molecule, far too high. The methods' agreement is therefore also counted without it."}], "members": [{"member": "Ge, at a surface Ge atom", "r²SCAN+rVV10": 0.12, "CCSD(T) on a cluster": 0.55, "HSE06-D3(BJ)": 0.19, "rev-vdW-DF2": 0.11, "RPBE": 0.61, "ωB97M-V on a cluster": 0.74}, {"member": "Si, at a surface Si atom", "r²SCAN+rVV10": 0.12, "HSE06-D3(BJ)": 0.15, "rev-vdW-DF2": 0.3, "RPBE": 0.76}], "agreement": {"margin": 0.03, "all methods but CCSD(T) on a cluster and RPBE and ωB97M-V on a cluster": {"on_each_member's_sign": {"agree": 2, "disagree": 0}, "on_each_pair's_order": {"agree": 0, "disagree": 1}}, "all methods": {"on_each_member's_sign": {"agree": 2, "disagree": 0}, "on_each_pair's_order": {"agree": 0, "disagree": 1}}, "HSE06-D3(BJ) against r²SCAN+rVV10": {"on_each_member's_sign": {"agree": 2, "disagree": 0}, "on_each_pair's_order": {"agree": 0, "disagree": 0, "too_close_to_tell": 1}, "mean_difference": 0.05, "mean_absolute_difference_as_percent_of_the_mean_size": 41.7, "mean_absolute_difference_in_changes_between_members_as_percent_of_their_mean_size": null}, "rev-vdW-DF2 against r²SCAN+rVV10": {"on_each_member's_sign": {"agree": 2, "disagree": 0}, "on_each_pair's_order": {"agree": 0, "disagree": 0, "too_close_to_tell": 1}, "mean_difference": 0.085, "mean_absolute_difference_as_percent_of_the_mean_size": 79.2, "mean_absolute_difference_in_changes_between_members_as_percent_of_their_mean_size": null}, "RPBE against r²SCAN+rVV10": {"on_each_member's_sign": {"agree": 2, "disagree": 0}, "on_each_pair's_order": {"agree": 0, "disagree": 0, "too_close_to_tell": 1}, "mean_difference": 0.565, "mean_absolute_difference_as_percent_of_the_mean_size": 470.8, "mean_absolute_difference_in_changes_between_members_as_percent_of_their_mean_size": null}}}, {"quantity": "the adsorption energy, in eV", "methods_and_checks": [{"for": ["Ge, at a surface Ge atom"], "about": "Plane-wave PAW DFT on slabs in the DFT code, with no zero-point terms. A learned potential proposed the structures, r²SCAN+rVV10 converged them, and any other method is a single point on those. This sort of step hasn't been checked against measurements. Where 17 of our saddles' energies from the gas were set against experiments, mostly for small molecules on silicon and metals, r²SCAN+rVV10 was off by 0.38 eV on average (70% of their mean size), and too low in 16. On the same structures the error was 0.30 eV (55%) in rev-vdW-DF2, 0.28 eV (51%) in RPBE. RPBE has no dispersion term, so can put a state that dispersion binds, as it does a large adsorbed molecule, far too high. The methods' agreement is therefore also counted without it. A value “on a cluster” is a hybrid's on the slab, corrected to the named method on a cluster that is cut from it, and so isn't independent of that hybrid's."}, {"for": ["Si, at a surface Si atom"], "about": "Plane-wave PAW DFT on slabs in the DFT code, with no zero-point terms. A learned potential proposed the structures, r²SCAN+rVV10 converged them, and any other method is a single point on those. This sort of step hasn't been checked against measurements. Where 17 of our saddles' energies from the gas were set against experiments, mostly for small molecules on silicon and metals, r²SCAN+rVV10 was off by 0.38 eV on average (70% of their mean size), and too low in 16. On the same structures the error was 0.30 eV (55%) in rev-vdW-DF2, 0.28 eV (51%) in RPBE. RPBE has no dispersion term, so can put a state that dispersion binds, as it does a large adsorbed molecule, far too high. The methods' agreement is therefore also counted without it."}], "members": [{"member": "Ge, at a surface Ge atom", "r²SCAN+rVV10": -0.32, "CCSD(T) on a cluster": -0.37, "HSE06-D3(BJ)": -0.49, "rev-vdW-DF2": -0.24, "RPBE": 0.25, "ωB97M-V on a cluster": -0.37}, {"member": "Si, at a surface Si atom", "r²SCAN+rVV10": -0.34, "HSE06-D3(BJ)": -0.46, "rev-vdW-DF2": -0.24, "RPBE": 0.26}], "agreement": {"margin": 0.03, "all methods but CCSD(T) on a cluster and RPBE and ωB97M-V on a cluster": {"on_each_member's_sign": {"agree": 2, "disagree": 0}, "on_each_pair's_order": {"agree": 0, "disagree": 0, "too_close_to_tell": 1}}, "all methods": {"on_each_member's_sign": {"agree": 0, "disagree": 2}, "on_each_pair's_order": {"agree": 0, "disagree": 0, "too_close_to_tell": 1}}, "HSE06-D3(BJ) against r²SCAN+rVV10": {"on_each_member's_sign": {"agree": 2, "disagree": 0}, "on_each_pair's_order": {"agree": 0, "disagree": 0, "too_close_to_tell": 1}, "mean_difference": -0.145, "mean_absolute_difference_as_percent_of_the_mean_size": 43.9, "mean_absolute_difference_in_changes_between_members_as_percent_of_their_mean_size": null}, "rev-vdW-DF2 against r²SCAN+rVV10": {"on_each_member's_sign": {"agree": 2, "disagree": 0}, "on_each_pair's_order": {"agree": 0, "disagree": 0, "too_close_to_tell": 1}, "mean_difference": 0.09, "mean_absolute_difference_as_percent_of_the_mean_size": 27.3, "mean_absolute_difference_in_changes_between_members_as_percent_of_their_mean_size": null}, "RPBE against r²SCAN+rVV10": {"on_each_member's_sign": {"agree": 0, "disagree": 2}, "on_each_pair's_order": {"agree": 0, "disagree": 0, "too_close_to_tell": 1}, "mean_difference": 0.585, "mean_absolute_difference_as_percent_of_the_mean_size": 177.3, "mean_absolute_difference_in_changes_between_members_as_percent_of_their_mean_size": null}}}, {"quantity": "the reaction energy, in eV", "methods_and_checks": [{"for": ["Ge, at a surface Ge atom"], "about": "Plane-wave PAW DFT on slabs in the DFT code, with no zero-point terms. A learned potential proposed the structures, r²SCAN+rVV10 converged them, and any other method is a single point on those. This sort of step hasn't been checked against measurements. Where 17 of our saddles' energies from the gas were set against experiments, mostly for small molecules on silicon and metals, r²SCAN+rVV10 was off by 0.38 eV on average (70% of their mean size), and too low in 16. On the same structures the error was 0.30 eV (55%) in rev-vdW-DF2, 0.28 eV (51%) in RPBE. RPBE has no dispersion term, so can put a state that dispersion binds, as it does a large adsorbed molecule, far too high. The methods' agreement is therefore also counted without it. A value “on a cluster” is a hybrid's on the slab, corrected to the named method on a cluster that is cut from it, and so isn't independent of that hybrid's."}, {"for": ["Si, at a surface Si atom"], "about": "Plane-wave PAW DFT on slabs in the DFT code, with no zero-point terms. A learned potential proposed the structures, r²SCAN+rVV10 converged them, and any other method is a single point on those. This sort of step hasn't been checked against measurements. Where 17 of our saddles' energies from the gas were set against experiments, mostly for small molecules on silicon and metals, r²SCAN+rVV10 was off by 0.38 eV on average (70% of their mean size), and too low in 16. On the same structures the error was 0.30 eV (55%) in rev-vdW-DF2, 0.28 eV (51%) in RPBE. RPBE has no dispersion term, so can put a state that dispersion binds, as it does a large adsorbed molecule, far too high. The methods' agreement is therefore also counted without it."}], "members": [{"member": "Ge, at a surface Ge atom", "r²SCAN+rVV10": -1.52, "CCSD(T) on a cluster": -1.4, "HSE06-D3(BJ)": -1.55, "rev-vdW-DF2": -1.23, "RPBE": -0.86, "ωB97M-V on a cluster": -1.36}, {"member": "Si, at a surface Si atom", "r²SCAN+rVV10": -1.32, "HSE06-D3(BJ)": -1.36, "rev-vdW-DF2": -1.03, "RPBE": -0.66}], "agreement": {"margin": 0.03, "all methods but CCSD(T) on a cluster and RPBE and ωB97M-V on a cluster": {"on_each_member's_sign": {"agree": 2, "disagree": 0}, "on_each_pair's_order": {"agree": 1, "disagree": 0}}, "all methods": {"on_each_member's_sign": {"agree": 2, "disagree": 0}, "on_each_pair's_order": {"agree": 1, "disagree": 0}}, "HSE06-D3(BJ) against r²SCAN+rVV10": {"on_each_member's_sign": {"agree": 2, "disagree": 0}, "on_each_pair's_order": {"agree": 1, "disagree": 0}, "mean_difference": -0.035, "mean_absolute_difference_as_percent_of_the_mean_size": 2.5, "mean_absolute_difference_in_changes_between_members_as_percent_of_their_mean_size": 5.0}, "rev-vdW-DF2 against r²SCAN+rVV10": {"on_each_member's_sign": {"agree": 2, "disagree": 0}, "on_each_pair's_order": {"agree": 1, "disagree": 0}, "mean_difference": 0.29, "mean_absolute_difference_as_percent_of_the_mean_size": 20.4, "mean_absolute_difference_in_changes_between_members_as_percent_of_their_mean_size": 0.0}, "RPBE against r²SCAN+rVV10": {"on_each_member's_sign": {"agree": 2, "disagree": 0}, "on_each_pair's_order": {"agree": 1, "disagree": 0}, "mean_difference": 0.66, "mean_absolute_difference_as_percent_of_the_mean_size": 46.5, "mean_absolute_difference_in_changes_between_members_as_percent_of_their_mean_size": 0.0}}}]}